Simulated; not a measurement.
{"formula": "LaAsO4", "space_group": "I4_1/a", "property": "electric field gradients and quadrupole couplings", "method": {"name": "r²SCAN", "program": "dft", "known_error": "In our tests on 74 crystals, 83 quadrupole couplings of various elements lay typically 10% from the measured ones, and within 25% four times in five, though small ones can be far off."}, "notes": ["The gradients are for atoms at rest. Vzz is the tensor's principal value of largest size. A coupling is the size of eQVzz/h, for the isotope's tabulated quadrupole moment Q (Stone, IAEA, INDC(NDS)-0833, 2021).", "The remaining notes are on the crystal's structure and ground state.", "A real form can lie above another if it is made at high pressure or temperature. DFT can also misrank two forms, as r²SCAN puts rutile above anatase, and hcp Co above bcc.", "The gap in r²SCAN is typically 20 to 30% too narrow, by our tests."], "caution": "The crystal's structure or ground state is in some doubt; see the notes after the results.", "structure": {"origin_choice": 2, "cell": {"a": 5.189, "c": 11.883}, "sites": [["La", "4a", 0, 0.25, 0.125], ["As", "4b", 0, 0.25, 0.625], ["O", "16f", 0.1289, 0.0059, 0.7014]], "relaxed_in": "r²SCAN", "starting_structure": "a calculated one from the Materials Project"}, "values": {"sites": {"La": {"Vzz_1e21_V_per_m2": -4.23, "asymmetry": 0.0, "isotope": "139La", "quadrupole_coupling_size_MHz": 21.1, "highest_NQR_line_MHz": 4.51}, "As": {"Vzz_1e21_V_per_m2": 3.05, "asymmetry": 0.0, "Vzz_axis": "along c", "isotope": "75As", "quadrupole_coupling_size_MHz": 22.9, "highest_NQR_line_MHz": 11.5}, "O": {"Vzz_1e21_V_per_m2": 13.2, "asymmetry": 0.19, "isotope": "17O", "quadrupole_coupling_size_MHz": 8.2, "highest_NQR_line_MHz": 2.44}}}, "ground_state": {"method": "r²SCAN", "program": "dft", "energy_above_hull_meV_per_atom": 8, "magnetic_order": "none"}, "notes_on_the_results": {"notes": ["By Löwdin's projections, As's p orbital along the axis of Vzz holds 0.66 electrons, and the two across it 0.66 each on average. These counts move charge from anions to cations, so they compare only between sites with like neighbours, and to about 0.03 electron. So small an imbalance says little about the gradient.", "The remaining notes are on the crystal's structure and ground state.", "The crystal lies 8 meV per atom above another structure of this formula, one from the Materials Project in space group P2_1/c."]}, "run_times": {"this_property": ["r²SCAN single point with electric field gradients (12 atoms, 245 k-points): 5 s on 4 vCPUs (AMD EPYC).", "r²SCAN single point (12 atoms, 245 k-points): 6 s on 4 vCPUs (AMD EPYC).", "Together these used 44 vCPU-seconds."]}}